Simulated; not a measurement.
{"formula": "CuF2", "space_group": "P2_1/c", "property": "relaxed structure and ground state", "method": {"name": "vdW-DF2", "program": "VASP 6.6.1", "in_general": "The crystal is relaxed with density functional theory in VASP, a plane-wave PAW code, using vdW-DF2, a nonlocal van der Waals functional, with spin. DFT starts from a learned potential's guess (PET-MAD or PET-OMat) where that lies near the starting structure, and from the starting structure too where the guess goes far. A few collinear magnetic orders are tried wherever a moment survives, and the relaxation keeps the starting symmetry unless such an order lowers it. All this is at 0 K, for perfectly ordered crystals, without zero-point energy, spin–orbit coupling or a Hubbard U. VASP gives the energies, forces and stresses, and our own optimiser moves the atoms and the cell, with the stress corrected for the finite cutoff."}, "structure": {"cell": {"a": 3.467, "b": 4.674, "c": 5.445, "beta": 120.1}, "sites": [["Cu", "2a", 0, 0, 0], ["F", "4e", 0.243, 0.2012, 0.7901]], "relaxed_in": "vdW-DF2", "starting_structure": "a measured one from the Crystallography Open Database", "before_relaxation": {"space_group": "P2_1/c", "cell": {"a": 3.309, "b": 4.569, "c": 5.362, "beta": 121.11}, "sites": [["Cu", "2a", 0, 0, 0], ["F", "4e", 0.2558, 0.2032, 0.7951]]}}, "values": {"volume_Å3_per_atom": 12.72, "density_g_per_cm3": 4.42, "formation_energy_eV_per_atom": -1.806, "band_gap_eV": 0.71, "least_direct_gap_eV": 0.91, "magnetic_order": "antiferromagnetic", "net_spin_moment_μB_per_formula_unit": 0.0, "largest_atomic_spin_moment_μB": 0.64}, "measured": ["Measured at an unlisted temperature: a = 3.309 Å, b = 4.569 Å, c = 5.362 Å and β = 121.11° (Fischer et al., Journal of Physics and Chemistry of Solids 35, 1683, 1974; COD 1533167). The relaxed volume is 10.0% larger. In the measured cell, the relaxed fractional coordinates put every atom within 0.04 Å of its measured place."], "notes_on_the_results": {"notes": ["Relaxed CuF₂: space group P2_1/c, 6 atoms in the primitive cell, 12.72 Å³ per atom, 4.42 g/cm³", "Neighbours: Cu has 6 F (2 at 1.95, 2 at 1.97 and 2 at 2.46 Å) [CuF₆ octahedron, uneven bonds, angles 78 to 102°]. F has 3 Cu (1 at 1.95, 1 at 1.97 and 1 at 2.46 Å, the nearest two 132° apart). The shortest Cu–Cu distance is 3.47 Å.", "The strongest bonds, judged by their lengths, form layers, but the longer bonds between those, of which the shortest is Cu–F at 2.46 Å, add up to enough for the network to count as three-dimensional. They wouldn't if all were about 0.1 Å longer, so calling it three-dimensional says little about how firmly the layers hold.", "Formation energy: −1.806 eV per atom, from fcc Cu (space group Fm-3m) and F₂ molecules.", "Magnetism: antiferromagnetic, with no net moment. Spins are opposed in all of the Cu–Cu pairs at 3.47 Å and in all at 3.59 Å. The spins form alternating (1 0 −2) layers, 2.6 Å apart. The moments within atomic spheres, whose radii are about 0.4 of each atom's shortest bond and so grow with it, are Cu ±0.64 μB.", "This is the lowest state found from 11 collinear starts. On the structure relaxed from parallel spins, rougher runs with fewer k-points give the states these energies in meV per Cu, by the share of Cu–Cu pairs that are opposed: this order (all at 3.45 Å, all at 3.58 Å and all at 4.79 Å), −33; none at 3.45 Å, all at 3.58 Å and none at 4.79 Å, −25; none at 3.45 Å, half at 3.58 Å and none at 4.79 Å, −18.3; none at 3.45 Å, half at 3.58 Å and all at 4.79 Å, −18.0; parallel, 0. With each relaxed and with the full k-points, this state lies 38 meV per Cu below parallel spins. The list leaves out further states, from −12.4 up.", "Band gap (vdW-DF2): 0.71 eV, indirect. The least direct gap is 0.91 eV. That is in the zone of the magnetic cell, which is twice as large as the crystal's primitive cell and folds its bands."]}, "run_times": {"this_calculation": ["VASP, vdW-DF2 single point, 18 runs: from 21 s (6 atoms, 120 k-points, light settings) to 1.8 min (12 atoms, 63 k-points, spin-polarised, light settings) on 16 vCPUs, summing to 17 min.", "The learned potential PET-OMat, finite-difference Hessian to precondition DFT's relaxation, 4 runs: from 8 s (12 atoms) to 9 s (6 atoms) on 4 vCPUs (AMD EPYC), summing to 34 s.", "VASP, vdW-DF2 relaxation, 4 runs (spin-polarised): from 3.6 min (6 atoms, 270 k-points, 3 steps) to 6.8 min (12 atoms, 150 k-points, 3 steps) on 16 vCPUs (AMD EPYC), summing to 23 min.", "VASP, vdW-DF2 single point with band energies (12 atoms, 150 k-points, bands at 295 k-points, spin-polarised): 6.6 min on 16 vCPUs (AMD EPYC).", "Together these used 12 vCPU-hours."]}}